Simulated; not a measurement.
{"formula": "C14H10N4O3", "space_group": "P-1", "property": "electric field gradients and quadrupole couplings", "method": {"name": "r²SCAN+rVV10", "program": "dft", "known_error": "In our tests on 74 crystals, 83 quadrupole couplings of various elements lay typically 10% from the measured ones, and within 25% four times in five, though small ones can be far off."}, "notes": ["The gradients are for atoms at rest. Vzz is the tensor's principal value of largest size. A coupling is the size of eQVzz/h, for the isotope's tabulated quadrupole moment Q (Stone, IAEA, INDC(NDS)-0833, 2021). A site's number counts its element's sites in the structure's order.", "Our tests had no ²H, and no ¹⁴N in a molecule. Where water or a CH₃, NH₃ or NH₄ group turns, a measured coupling is an average, and can be far smaller."], "caution": "Some of these results are doubtful; see the notes after them.", "values": {"sites": {"C1": {"Vzz_1e21_V_per_m2": 2.85, "asymmetry": 0.23}, "C2": {"Vzz_1e21_V_per_m2": -0.74, "asymmetry": 0.41}, "C3": {"Vzz_1e21_V_per_m2": 1.79, "asymmetry": 0.35}, "C4": {"Vzz_1e21_V_per_m2": 2.63, "asymmetry": 0.96}, "C5": {"Vzz_1e21_V_per_m2": -3.04, "asymmetry": 0.03}, "C6": {"Vzz_1e21_V_per_m2": 2.78, "asymmetry": 0.74}, "C7": {"Vzz_1e21_V_per_m2": 2.63, "asymmetry": 0.31}, "C8": {"Vzz_1e21_V_per_m2": -3.01, "asymmetry": 0.47}, "C9": {"Vzz_1e21_V_per_m2": 3.05, "asymmetry": 0.25}, "C10": {"Vzz_1e21_V_per_m2": 2.19, "asymmetry": 0.3}, "C11": {"Vzz_1e21_V_per_m2": 3.29, "asymmetry": 0.05}, "C12": {"Vzz_1e21_V_per_m2": 2.15, "asymmetry": 0.22}, "C13": {"Vzz_1e21_V_per_m2": 2.92, "asymmetry": 0.05}, "C14": {"Vzz_1e21_V_per_m2": 2.95, "asymmetry": 0.17}, "H1": {"Vzz_1e21_V_per_m2": 2.97, "asymmetry": 0.2, "isotope": "2H", "quadrupole_coupling_size_MHz": 0.205, "highest_NQR_line_MHz": 0.164}, "H2": {"Vzz_1e21_V_per_m2": 2.91, "asymmetry": 0.04, "isotope": "2H", "quadrupole_coupling_size_MHz": 0.201, "highest_NQR_line_MHz": 0.153}, "H3": {"Vzz_1e21_V_per_m2": 2.74, "asymmetry": 0.07, "isotope": "2H", "quadrupole_coupling_size_MHz": 0.19, "highest_NQR_line_MHz": 0.146}, "H4": {"Vzz_1e21_V_per_m2": 2.82, "asymmetry": 0.07, "isotope": "2H", "quadrupole_coupling_size_MHz": 0.195, "highest_NQR_line_MHz": 0.15}, "H5": {"Vzz_1e21_V_per_m2": 2.83, "asymmetry": 0.08, "isotope": "2H", "quadrupole_coupling_size_MHz": 0.196, "highest_NQR_line_MHz": 0.151}, "H6": {"Vzz_1e21_V_per_m2": 2.95, "asymmetry": 0.07, "isotope": "2H", "quadrupole_coupling_size_MHz": 0.204, "highest_NQR_line_MHz": 0.156}, "H7": {"Vzz_1e21_V_per_m2": 2.93, "asymmetry": 0.05, "isotope": "2H", "quadrupole_coupling_size_MHz": 0.202, "highest_NQR_line_MHz": 0.155}, "H8": {"Vzz_1e21_V_per_m2": 2.89, "asymmetry": 0.05, "isotope": "2H", "quadrupole_coupling_size_MHz": 0.2, "highest_NQR_line_MHz": 0.152}, "H9": {"Vzz_1e21_V_per_m2": 2.81, "asymmetry": 0.08, "isotope": "2H", "quadrupole_coupling_size_MHz": 0.194, "highest_NQR_line_MHz": 0.15}, "H10": {"Vzz_1e21_V_per_m2": 2.63, "asymmetry": 0.21, "isotope": "2H", "quadrupole_coupling_size_MHz": 0.182, "highest_NQR_line_MHz": 0.146}, "O1": {"Vzz_1e21_V_per_m2": -21.9, "asymmetry": 0.72, "isotope": "17O", "quadrupole_coupling_size_MHz": 13.5, "highest_NQR_line_MHz": 3.75}, "O2": {"Vzz_1e21_V_per_m2": -21.8, "asymmetry": 0.73, "isotope": "17O", "quadrupole_coupling_size_MHz": 13.5, "highest_NQR_line_MHz": 3.73}, "O3": {"Vzz_1e21_V_per_m2": -12.6, "asymmetry": 0.57, "isotope": "17O", "quadrupole_coupling_size_MHz": 7.79, "highest_NQR_line_MHz": 2.21}, "N1": {"Vzz_1e21_V_per_m2": -2.38, "asymmetry": 0.17, "Vzz_axis": "at 61° to its shortest bond (to O)", "isotope": "14N", "quadrupole_coupling_size_MHz": 1.18, "highest_NQR_line_MHz": 0.931}, "N2": {"Vzz_1e21_V_per_m2": -11.5, "asymmetry": 0.04, "Vzz_axis": "at 47° to its shortest bond (to C)", "isotope": "14N", "quadrupole_coupling_size_MHz": 5.67, "highest_NQR_line_MHz": 4.32}, "N3": {"Vzz_1e21_V_per_m2": -6.77, "asymmetry": 0.75, "Vzz_axis": "at 90° to the line to its nearest atom, an H", "isotope": "14N", "quadrupole_coupling_size_MHz": 3.35, "highest_NQR_line_MHz": 3.14}, "N4": {"Vzz_1e21_V_per_m2": -5.86, "asymmetry": 0.38, "Vzz_axis": "at 89° to the line to its nearest atom, an H", "isotope": "14N", "quadrupole_coupling_size_MHz": 2.9, "highest_NQR_line_MHz": 2.45}}}, "structure": {"cell": {"a": 5.696, "b": 9.453, "c": 12.039, "alpha": 111.35, "beta": 96.89, "gamma": 99.52}, "sites": [["C", "2i", 0.0385, 0.2196, 0.2158], ["C", "2i", 0.0819, 0.1908, 0.4238], ["C", "2i", 0.1318, 0.1738, 0.3053], ["C", "2i", 0.1425, 0.1854, 0.1127], ["C", "2i", 0.2419, 0.6508, 0.3447], ["C", "2i", 0.2419, 0.1104, 0.4719], ["C", "2i", 0.2464, 0.657, 0.2308], ["C", "2i", 0.3201, 0.0917, 0.2879], ["C", "2i", 0.3356, 0.1111, 0.0982], ["C", "2i", 0.3947, 0.5747, 0.3896], ["C", "2i", 0.4103, 0.5907, 0.1636], ["C", "2i", 0.4254, 0.061, 0.186], ["C", "2i", 0.433, 0.4831, 0.7916], ["C", "2i", 0.4434, 0.4916, 0.6791], ["H", "2i", 0.0275, 0.2212, 0.6258], ["H", "2i", 0.1077, 0.7197, 0.7759], ["H", "2i", 0.1241, 0.714, 0.1953], ["H", "2i", 0.3046, 0.5343, 0.8441], ["H", "2i", 0.3232, 0.5504, 0.6443], ["H", "2i", 0.3856, 0.5701, 0.4775], ["H", "2i", 0.4126, 0.0952, 0.0181], ["H", "2i", 0.4153, 0.5984, 0.0763], ["H", "2i", 0.4281, 1.0001, 0.8239], ["H", "2i", 0.5128, -0.0039, 0.3969], ["O", "2i", 0.1309, 0.7134, 0.975], ["O", "2i", 0.1451, 0.2021, 0.9264], ["O", "2i", 0.2544, 0.0946, 0.5703], ["N", "2i", 0.0471, 0.2281, 0.0155], ["N", "2i", 0.0718, 0.7334, 0.5213], ["N", "2i", 0.0845, 0.7269, 0.4119], ["N", "2i", 0.378, 0.0535, 0.3862]], "relaxed_in": "r²SCAN+rVV10", "starting_structure": "a measured one from the Crystallography Open Database"}, "ground_state": {"method": "r²SCAN+rVV10", "program": "dft", "energy_above_hull_meV_per_atom": 334, "magnetic_order": "none"}, "notes_on_the_results": {"notes": ["By Löwdin's projections, N2's p orbital along the axis of Vzz holds 1.60 electrons, and the two across it 1.07 each on average; N3's p orbital along the axis of Vzz holds 1.51 electrons, and the two across it 1.19 each on average; N4's p orbital along the axis of Vzz holds 1.55 electrons, and the two across it 1.25 each on average. These counts move charge from anions to cations, so they compare only between sites with like neighbours, and to about 0.03 electron. In our tests such counts followed large changes of a gradient, but not always those of about 10%.", "Where the asymmetry is near 1, Vzz's sign and axis say little.", "The remaining notes are on the crystal's structure and ground state.", "Its volume ends 5% smaller than in the measured structure from which it began. The calculation leaves out thermal and zero-point expansion.", "In our tests on crystals of molecules, so narrow a gap in r²SCAN+rVV10 was typically 25 to 40% narrower than HSE06's, which may itself be too narrow."]}, "run_times": {"this_property": ["r²SCAN+rVV10 single point with electric field gradients (62 atoms, 72 k-points): 29 s on 16 vCPUs (AMD EPYC).", "r²SCAN+rVV10 single point (62 atoms, 72 k-points): 49 s on 16 vCPUs (AMD EPYC).", "Together these used 21 vCPU-minutes."]}}